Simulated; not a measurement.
{"formula": "C34H30N4O2", "space_group": "P-1", "property": "spin–orbit splittings at the band edges", "method": {"name": "r²SCAN with spin–orbit coupling", "program": "dft", "known_error": "In our tests on 11 semiconductors with no atom heavier than tellurium, r²SCAN's split-off energies were typically 5% under the measured ones (in Carrier and Wei, arXiv:cond-mat/0403409), while its gaps are usually too narrow, and its spin splittings have had only one test against measurement (Sakano et al., arXiv:1205.3005)."}, "notes": ["The bands, and so the gap, were made self-consistent with spin–orbit coupling, with no atom moved.", "The crystal has an inversion, which with time reversal keeps every level twofold, so no band's spins are split.", "Coordinates of k are in the reciprocal axes of the conventional cell.", "The remaining notes are on the crystal's structure and ground state.", "In a crystal of molecules, the gap in r²SCAN+rVV10 was typically 35 to 45% narrower than by G₀W₀ in our tests."], "structure": {"cell": {"a": 8.831, "b": 9.148, "c": 9.696, "alpha": 73.89, "beta": 69.82, "gamma": 62.11}, "sites": [["C", "2i", 0.0091, 0.0332, 0.1778], ["C", "2i", 0.0692, 0.4898, 0.7869], ["C", "2i", 0.0847, 0.9402, 0.2962], ["C", "2i", 0.077, 0.4083, 0.6815], ["C", "2i", 0.0946, 0.1238, 0.0684], ["C", "2i", 0.1514, 0.7804, 0.4949], ["C", "2i", 0.2236, 0.483, 0.8018], ["C", "2i", 0.2416, 0.9408, 0.3023], ["C", "2i", 0.2512, 0.1228, 0.0759], ["C", "2i", 0.2405, 0.3134, 0.5933], ["C", "2i", 0.3275, 0.0313, 0.1934], ["C", "2i", 0.3449, 0.5968, 0.0927], ["C", "2i", 0.3857, 0.3936, 0.7101], ["C", "2i", 0.3968, 0.307, 0.6071], ["C", "2i", 0.413, 0.4233, 0.1259], ["C", "2i", 0.4286, 0.7982, 0.4877], ["C", "2i", 0.4314, 0.6734, 0.9675], ["H", "2i", 0.0426, 0.583, 0.3344], ["H", "2i", 0.0583, 0.4386, 0.1444], ["H", "2i", 0.0393, 0.1984, 0.9749], ["H", "2i", 0.1117, 0.9659, 0.8283], ["H", "2i", 0.1503, 0.6971, 0.5986], ["H", "2i", 0.1427, 0.2071, 0.522], ["H", "2i", 0.2189, 0.5474, 0.8826], ["H", "2i", 0.2242, 0.6736, 0.1645], ["H", "2i", 0.3128, 0.196, -0.0119], ["H", "2i", 0.3455, 0.3638, 0.2238], ["H", "2i", 0.3773, 0.8088, 0.9447], ["H", "2i", 0.4042, 0.7347, 0.6015], ["H", "2i", 0.4484, 0.0301, 0.1994], ["H", "2i", 0.4296, 0.9152, 0.4942], ["H", "2i", 0.5059, 0.3883, 0.7216], ["O", "2i", 0.2544, 0.2266, 0.4944], ["N", "2i", 0.0317, 0.8382, 0.4192], ["N", "2i", 0.2796, 0.8378, 0.4313]], "relaxed_in": "r²SCAN+rVV10", "starting_structure": "a measured one from the Crystallography Open Database"}, "values": {"r²SCAN_gap_without_the_coupling_eV": 3.63, "r²SCAN_gap_with_the_coupling_eV": 3.63, "valence_top_at": "zone-boundary point k = (0.5, 0, 0.5)", "conduction_bottom_at": "zone-boundary point k = (0.5, 0, 0)", "valence_spin_splitting_meV": 0, "valence_spin_splitting_coefficient_α_eV_Å": 0, "conduction_spin_splitting_meV": 0, "conduction_spin_splitting_coefficient_α_eV_Å": 0}, "ground_state": {"method": "r²SCAN+rVV10", "program": "dft", "energy_above_hull_meV_per_atom": 167, "magnetic_order": "none"}, "notes_on_the_results": {"notes": ["Without the coupling, neither edge is a threefold level that lies clear of the other bands, so no split-off energy is given.", "The remaining notes are on the crystal's structure and ground state.", "Its volume ends 5% smaller than in the measured structure from which it began. The calculation leaves out thermal and zero-point expansion."]}, "run_times": {"this_property": ["r²SCAN single point, 2 runs (70 atoms): 6 s (18 k-points) and 27 s (80 k-points) on 16 vCPUs (AMD EPYC).", "r²SCAN single point with band energies, 3 runs (70 atoms, 18 k-points): from 19 s (bands at 60 k-points) to 26 s (bands at 45 k-points) on 16 vCPUs, summing to 71 s.", "r²SCAN+SOC single point with band energies (70 atoms, 18 k-points, with a search for the band edges over many further k-points): 31 s on 16 vCPUs (AMD EPYC).", "Together these used 36 vCPU-minutes."]}}